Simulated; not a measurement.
{"formula": "Ca4Al6O12(SO4)", "space_group": "I-43m", "property": "relaxed structure and formation energy", "method": {"name": "r²SCAN", "program": "dft", "known_error": "On oxides and halides in our tests, it missed measured formation enthalpies by 0.07 eV per atom and volumes by 1% on average. Its competing phases and elements may have used any of our builds. Put on one zero, their energies agreed within 0.13 meV per atom in nine of ten, but about one magnetic run in fifty ended in another state."}, "notes": ["The hull is built from a list of measured and predicted phases of these elements, in the same method. Most of those were relaxed by a learned potential and then loosely by DFT, which in a few left the potential's cell as it was.", "A label such as O1 counts that element's sites, in the structure's order.", "The formation energy is relative to fcc Ca, fcc Al, orthorhombic S₈ and O₂ molecules.", "The relaxed crystal is itself among the listed phases, one from the Materials Project.", "The gap in r²SCAN is typically 20 to 30% too narrow, by our tests."], "structure": {"cell": {"a": 9.328}, "sites": [["Ca", "8c", 0.2644, 0.2644, 0.2644], ["Al", "12d", 0.25, 0.5, 0], ["S", "2a", 0, 0, 0], ["O", "8c", 0.4082, 0.4082, 0.4082], ["O", "24g", 0.157, 0.157, 0.4627]], "relaxed_in": "r²SCAN", "before_relaxation": {"source": "a calculated one from the Materials Project", "space_group": "I-43m", "cell": {"a": 9.363}, "sites": [["Ca", "8c", 0.2414, 0.2414, 0.2414], ["Al", "12d", 0.25, 0.5, 0], ["S", "2a", 0, 0, 0], ["O", "8c", 0.4071, 0.4071, 0.4071], ["O", "24g", 0.1548, 0.1548, 0.4549]]}}, "values": {"formation_energy_eV_per_atom": -3.066, "energy_above_hull_meV_per_atom": 53, "cohesive_energy_eV_per_atom": 5.97, "band_gap_eV": 4.75, "gap_is_direct": true, "least_direct_gap_eV": 4.75, "density_g_per_cm3": 2.5, "volume_Å3_per_atom": 15.03, "magnetic_order": "none", "dimensions_of_bonding": 3, "is_polar": false, "nearest_neighbours_Å": {"S–O": 1.48, "Al–O": 1.74, "Ca–O": 2.32}, "neighbours": {"Ca": "7 O (1 at 2.32, 3 at 2.33 and 3 at 3.00 Å)", "Al": "4 O at 1.74 Å [AlO₄ tetrahedron, angles 104 to 120°]", "S": "4 O at 1.48 Å", "O1": "1 S at 1.48 Å and 1 Ca at 2.32 Å", "O2": "2 Al at 1.74 Å (143° apart) and 2 Ca at 2.33 and 3.00 Å"}, "shortest_distances_of_other_pairs_Å": {"Al–Al": 3.3, "Ca–Al": 3.31}, "lowest_mixture_of_other_formulas": [{"formula": "CaAl2O4", "space_group": "P2_1/m", "share_of_atoms": 0.778, "formation_energy_eV_per_atom": -3.327, "structure_is_from": "the Materials Project"}, {"formula": "CaSO4", "space_group": "Cmcm", "share_of_atoms": 0.222, "formation_energy_eV_per_atom": -2.392, "structure_is_from": "the Materials Project"}], "energy_above_that_mixture_meV_per_atom": 53}, "measured": ["Measured on Ca4Al6SO16 (cubic): density 2.61 g/cm³.", "Measured on Ca4Al6(SO4)O12 (ye'elimite, I4132): density 2.61 g/cm³ (from unit cell, X-ray).", "Measured on Ca4Al6O12(SO4) (mainly orthorhombic ye'elimite with minor cubic polymorph, Pcc2): formation enthalpy -8524 kJ/mol (powder, 298.15 K).", "Measured on Ca4Al6O12(SO4) (mainly orthorhombic ye'elimite with minor cubic polymorph, Pcc2): formation enthalpy -8524 kJ/mol, or -3.272 eV/atom (powder, 298.15 K).", "Measured on Ca4Al6SO16 (I23): volume 14.37 Å³/atom (diffraction)."], "notes_on_the_results": {"notes": ["DFT reaches this structure both by itself and after a learned potential has taken the relaxation's first steps. No distortion of lower symmetry was looked for, except any that an order of spins or orbitals brings, so the crystal may be unstable against one.", "Through its 7 O, Ca shares edges with 6 Al, and corners with 6 Ca and 1 S. Through its 4 O, Al shares edges with 4 Ca, and corners with 4 Al (Al–O–Al 143°). Through its 4 O, S shares corners with 4 Ca.", "Another structure of this formula, one from the Materials Project in space group Aem2, lies 43 meV per atom below the crystal. That structure has a formation energy of −3.109 eV per atom and 14.3 Å³ per atom, and is listed with 108 atoms in its primitive cell. On its own mesh of k-points, that structure's gap is 5.1 eV in r²SCAN.", "No moments survive from a start with parallel spins.", "The band gap is direct, at Γ."]}, "run_times": {"relaxation_and_ground_state": ["The learned potential PET-MAD, first guess at the structure, which DFT may not use (27 atoms): 12 s on 4 vCPUs (AMD EPYC).", "r²SCAN single point, 3 runs (27 atoms): from 20 s (3×3×3 k-mesh, spin-polarised) to 40 s (5×5×5 k-mesh) on 4 vCPUs (Intel Xeon), summing to 81 s.", "r²SCAN relaxation, 2 runs (27 atoms, 3×3×3 k-mesh): 17 s (5 steps) and 32 s (6 steps) on 4 vCPUs (Intel Xeon).", "r²SCAN single point with band energies (27 atoms, 3×3×3 k-mesh, bands at 22 k-points): 20 s on 16 vCPUs (Intel Xeon).", "r²SCAN single point with band energies (27 atoms, 3×3×3 k-mesh, bands at 2 k-points): 20 s on 4 vCPUs (Intel Xeon).", "Together these used 16 vCPU-minutes."]}}